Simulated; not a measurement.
{"material": "amorphous SiO₂/largely crystalline HfO₂ with an oxide layer of 75% Y and 25% Ta", "family": "dipole layers between amorphous silica and largely crystalline hafnia", "design": {"dopant": "Y", "codopant": "Ta", "share": 25}, "added_cations_1e14_per_cm2": {"Ta": 1.81, "Y": 5.44}, "method": "Learned potentials made this structure. NEP89 quenched the two films, and PET-MAD relaxed them, and then, with every mass set to 25 u, melted the middle of the stack at 5000 K, held it at 3200 K for 4.5 ps, cooled it to 1400 K in 9 ps and then to 100 K, and relaxed it. r²SCAN at 500 eV (PAW, Γ point, dipole correction) then relaxed it for up to 12 steps, towards 0.12 eV/Å. Atoms tagged 0 stayed where the potentials put them, and those tagged 2 moved as one body. The undoped stacks' and crystalline oxides' values were calculated beforehand in the DFT code, with the same PAW files. A threshold shift is the vacuum step of a blank, which is the same stack with a layer of HfO₂, less this stack's.", "check_against_measurements": "This method missed its check: for six elements, differences between mean shifts were 0.32 V off, where 0.25 was allowed and predicting no change gives 0.44. That supports a large change's direction, and not its size. The other quantities are unchecked. Measured with Y alone, in other stacks: −0.14 V for 0.1 nm of its oxide, and −0.22 V for 0.7 nm (Zheng et al., IEEE Transactions on Electron Devices, 2022).", "limits": "There is no silicon channel, gate metal or fixed charge, and the layer was put at the interface by hand. The potentials have no explicit long-range electrostatics. PET-MAD's energies favour large dipoles more than r²SCAN's do, so it probably exaggerates differences between layers. The slab's free faces can set its gap. The melt's height is fixed by an assumed volume for each oxide, which the added thickness mostly repeats.", "note": "This is one small glass. Its step scatters from glass to glass by 0.6 to 1.2 V, depending on the layer, so only the mean of many is a prediction. A state's shares are as the DFT code divides it among the atoms, and another division would give other shares.", "zero_of_the_shifts": "The blank only adds HfO₂ to HfO₂, which should shift nothing, yet its vacuum step lies 0.26 ± 0.05 V from that of the stack with no layer, for an unknown cause. So the zero of these shifts is unsure by about that much, and those from the blank were mostly more negative than the measured ones. This layer's mean shift is negative from the blank and positive from the stack with no layer, so the calculation doesn't show which way it moves a threshold.", "threshold_shift_of_all_cells_V": {"mean": -0.205, "standard_error": 0.072, "cells": 128, "mean_from_the_stack_with_no_layer": 0.06}, "r2SCAN": {"vacuum_step_hafnia_less_silica_eV": -0.818, "slab_gap_eV": 3.835, "highest_filled_state_shares": {"Si": 0.0, "O": 0.95, "Hf": 0.05, "Y": 0.0, "Ta": 0.0}, "lowest_empty_state_shares": {"Si": 0.01, "O": 0.36, "Hf": 0.13, "Y": 0.01, "Ta": 0.48}, "threshold_shift_V": -0.423, "largest_force_left_eV_per_angstrom": 0.118, "dopants": {"Ta": {"effective_coordination_number": 5.62, "oxygen_bond_angstrom": 1.976, "share_of_its_oxygens_on_Si": 0.18, "share_of_its_oxygens_on_Hf": 0.73}, "Y": {"effective_coordination_number": 5.62, "oxygen_bond_angstrom": 2.292, "share_of_its_oxygens_on_Si": 0.5, "share_of_its_oxygens_on_Hf": 0.46}}, "Si_O_Si_bridges": 41, "oxygens_on_one_Si": 14, "O_O_bonds": 0}, "structure_from_the_learned_potentials": {"cell_angstrom": [10.5, 10.5, 29.0], "elements": "Si Si O O O O Si Si O Si Si Si O O Si O O O O O Si Si Si O Si Si O O Si Si O Si O O O O O Si Si O O O O O O O O O O O Si O Si O O O Si O O O Si O O O O O O O O Si Si O O O O O Hf Hf Hf O O O Hf O O O O O Hf O Hf O Hf O O O O Hf O O Hf O Hf Hf Hf O O Hf Hf O Hf O O O O O Hf O O O O O Hf Hf Hf O Hf O Hf O O O O O O Hf O O O O O Hf O Hf O Y O O Y O O O Y O Ta Y O Y O O O Y O Ta O O", "tags": "1110111010001000001010101001111100010000111001100100101001011110011001011121111112121222212121211222122211121122221211122121211222111122222211211111111111111111111111", "positions_angstrom": [[10.41, 6.89, 13.072], [8.069, 1.168, 9.123], [1.81, 5.633, 9.435], [2.651, 1.291, 7.139], [9.308, 7.046, 11.874], [7.852, 9.091, 12.542], [2.981, 7.765, 12.219], [8.625, 1.405, 6.029], [7.696, 4.5, 14.221], [2.862, 2.906, 7.069], [1.826, 6.92, 8.422], [10.411, 3.842, 5.979], [2.791, 2.25, 13.554], [6.499, 3.457, 7.302], [7.624, 4.631, 7.346], [4.256, 3.054, 6.148], [7.015, 5.874, 6.523], [8.949, 10.359, 5.607], [3.951, 6.6, 11.519], [7.37, 8.236, 5.481], [0.556, 1.465, 10.209], [3.783, 0.12, 7.176], [2.137, 4.052, 9.748], [3.461, 9.398, 6.145], [7.844, 7.742, 11.639], [7.291, 8.768, 8.687], [8.755, 1.414, 7.672], [3.793, 1.032, 11.578], [8.064, 3.598, 12.923], [7.272, 4.076, 10.179], [9.504, 2.898, 13.254], [2.528, 1.001, 12.528], [2.096, 7.242, 5.276], [6.136, 8.044, 7.797], [7.091, 1.838, 5.543], [0.706, 8.348, 17.961], [9.135, 4.276, 6.892], [0.604, 6.722, 5.763], [6.324, 7.329, 6.333], [3.176, 3.6, 8.528], [9.65, 7.61, 14.385], [6.59, 6.775, 12.074], [7.268, 2.463, 9.738], [7.843, 4.937, 8.91], [9.776, 2.42, 5.397], [7.606, 8.038, 10.07], [1.566, 8.345, 9.095], [1.421, 3.504, 6.562], [3.222, 7.095, 7.599], [8.236, 4.342, 11.457], [3.409, 7.758, 6.121], [8.639, 8.682, 7.728], [5.309, 5.769, 11.878], [4.869, 7.239, 5.612], [1.395, 7.353, 12.53], [10.0, 7.893, 5.498], [8.78, 8.806, 6.079], [1.481, 0.296, 9.633], [7.026, 10.352, 8.935], [5.774, 4.593, 10.725], [1.329, 10.312, 14.809], [5.012, 4.839, 13.177], [0.827, 2.951, 9.605], [5.224, 0.85, 6.952], [3.758, 9.966, 8.637], [0.99, 1.458, 11.823], [2.55, 3.907, 11.29], [0.204, 5.249, 5.143], [0.657, 6.54, 7.38], [2.527, 9.541, 9.649], [5.748, 2.313, 6.43], [9.417, 1.033, 10.177], [3.403, 3.774, 16.912], [6.188, 2.364, 20.041], [7.935, 2.547, 23.852], [7.72, 2.587, 16.633], [4.385, 8.059, 15.466], [1.938, 2.422, 16.844], [4.841, 7.602, 19.668], [9.137, 9.877, 19.517], [1.033, 4.035, 18.029], [2.685, 6.052, 23.846], [10.382, 7.984, 19.768], [10.377, 2.55, 23.795], [8.65, 6.24, 16.782], [7.937, 6.046, 23.847], [2.678, 9.551, 23.849], [10.33, 7.803, 21.838], [9.082, 7.799, 23.425], [6.35, 4.688, 17.611], [6.495, 9.547, 22.325], [1.03, 2.582, 20.292], [9.082, 0.796, 23.427], [0.631, 6.089, 20.063], [7.608, 4.294, 22.035], [6.363, 6.225, 20.086], [2.19, 10.199, 13.414], [3.829, 0.798, 23.425], [5.081, 0.797, 21.84], [7.61, 0.795, 22.039], [6.411, 1.148, 15.839], [5.081, 7.796, 21.838], [3.829, 7.8, 23.422], [3.831, 4.299, 23.426], [10.436, 0.907, 19.741], [6.353, 9.499, 20.126], [2.222, 0.592, 15.931], [1.245, 6.052, 22.319], [7.588, 9.335, 18.432], [8.497, 4.712, 19.099], [6.495, 6.046, 22.324], [7.609, 7.798, 22.037], [5.081, 4.298, 21.842], [10.332, 0.798, 21.839], [1.152, 9.624, 20.158], [10.378, 6.051, 23.792], [2.56, 5.525, 17.4], [5.663, 9.696, 15.628], [5.353, 2.493, 14.883], [2.359, 7.803, 22.03], [2.36, 0.802, 22.033], [3.831, 9.407, 19.698], [6.494, 2.544, 22.325], [7.384, 2.992, 18.535], [1.242, 9.552, 22.32], [6.558, 0.63, 18.021], [5.107, 0.647, 19.636], [10.373, 9.552, 23.794], [1.246, 2.551, 22.322], [2.684, 2.551, 23.85], [3.651, 1.084, 18.345], [3.713, 8.094, 13.612], [0.765, 6.137, 16.385], [7.716, 0.403, 14.646], [5.12, 9.547, 23.792], [9.082, 4.296, 23.422], [5.126, 2.547, 23.799], [5.128, 6.051, 23.798], [7.93, 9.548, 23.857], [2.36, 4.3, 22.035], [0.846, 3.236, 15.415], [10.429, 4.175, 19.683], [10.332, 4.297, 21.836], [2.468, 9.903, 18.221], [3.41, 8.638, 17.113], [4.861, 2.658, 12.638], [3.726, 6.145, 15.923], [1.142, 8.811, 15.441], [9.551, 4.507, 15.524], [9.135, 2.364, 19.29], [8.694, 8.911, 16.692], [7.092, 2.324, 12.608], [7.485, 8.634, 14.76], [6.084, 7.012, 15.183], [7.375, 6.138, 18.315], [1.135, 3.549, 13.067], [3.486, 6.379, 18.955], [8.903, 0.724, 12.932], [0.065, 5.379, 13.621], [0.982, 0.958, 18.082], [6.202, 7.759, 18.044], [5.491, 4.785, 15.4], [10.41, 0.375, 14.373], [10.323, 7.773, 16.317], [8.581, 7.506, 19.13], [2.988, 8.965, 11.092]]}, "structure_after_r2SCAN": {"cell_angstrom": [10.5, 10.5, 29.0], "elements": "Si Si O O O O Si Si O Si Si Si O O Si O O O O O Si Si Si O Si Si O O Si Si O Si O O O O O Si Si O O O O O O O O O O O Si O Si O O O Si O O O Si O O O O O O O O Si Si O O O O O Hf Hf Hf O O O Hf O O O O O Hf O Hf O Hf O O O O Hf O O Hf O Hf Hf Hf O O Hf Hf O Hf O O O O O Hf O O O O O Hf Hf Hf O Hf O Hf O O O O O O Hf O O O O O Hf O Hf O Y O O Y O O O Y O Ta Y O Y O O O Y O Ta O O", "tags": "1110111010001000001010101001111100010000111001100100101001011110011001011121111112121222212121211222122211121122221211122121211222111122222211211111111111111111111111", "positions_angstrom": [[10.472, 6.858, 12.917], [8.069, 1.16, 9.116], [1.816, 5.64, 9.434], [2.651, 1.291, 7.139], [9.371, 7.0, 11.716], [7.929, 9.054, 12.441], [3.039, 7.734, 12.092], [8.625, 1.405, 6.029], [7.687, 4.49, 14.098], [2.862, 2.906, 7.069], [1.826, 6.92, 8.422], [10.411, 3.842, 5.979], [2.854, 2.236, 13.471], [6.499, 3.457, 7.302], [7.624, 4.631, 7.346], [4.256, 3.054, 6.148], [7.015, 5.874, 6.523], [8.949, 10.359, 5.607], [4.025, 6.608, 11.352], [7.37, 8.236, 5.481], [0.559, 1.478, 10.174], [3.783, 0.12, 7.176], [2.147, 4.061, 9.738], [3.461, 9.398, 6.145], [7.9, 7.693, 11.568], [7.291, 8.768, 8.687], [8.755, 1.414, 7.672], [3.783, 1.08, 11.413], [8.089, 3.546, 12.854], [7.303, 4.046, 10.155], [9.527, 2.867, 13.251], [2.57, 1.018, 12.423], [2.096, 7.242, 5.276], [6.136, 8.044, 7.797], [7.091, 1.838, 5.543], [0.791, 8.488, 17.682], [9.135, 4.276, 6.892], [0.604, 6.722, 5.763], [6.324, 7.329, 6.333], [3.176, 3.6, 8.528], [9.755, 7.692, 14.169], [6.653, 6.732, 12.045], [7.258, 2.45, 9.694], [7.843, 4.937, 8.91], [9.776, 2.42, 5.397], [7.597, 7.982, 10.02], [1.54, 8.358, 9.056], [1.421, 3.504, 6.562], [3.222, 7.095, 7.599], [8.312, 4.283, 11.394], [3.409, 7.758, 6.121], [8.639, 8.682, 7.728], [5.345, 5.77, 11.805], [4.869, 7.239, 5.612], [1.465, 7.282, 12.374], [10.0, 7.893, 5.498], [8.78, 8.806, 6.079], [1.461, 0.301, 9.584], [7.026, 10.352, 8.935], [5.814, 4.558, 10.699], [1.458, 10.21, 14.677], [4.966, 4.854, 13.08], [0.828, 2.971, 9.594], [5.224, 0.85, 6.952], [3.758, 9.966, 8.637], [0.997, 1.453, 11.781], [2.604, 3.9, 11.258], [0.204, 5.249, 5.143], [0.657, 6.54, 7.38], [2.51, 9.549, 9.608], [5.748, 2.313, 6.43], [9.424, 1.042, 10.156], [3.532, 3.848, 16.681], [6.271, 2.465, 19.761], [8.009, 2.659, 23.547], [7.865, 2.645, 16.379], [4.395, 8.088, 15.341], [2.107, 2.422, 16.639], [4.865, 7.75, 19.325], [9.213, 9.95, 19.258], [1.181, 4.014, 17.812], [2.759, 6.163, 23.541], [10.454, 8.082, 19.474], [10.451, 2.661, 23.49], [8.634, 6.336, 16.441], [8.011, 6.157, 23.542], [2.753, 9.662, 23.545], [10.405, 7.914, 21.533], [9.156, 7.91, 23.12], [6.406, 4.734, 17.384], [6.569, 9.658, 22.02], [1.107, 2.663, 20.006], [9.157, 0.908, 23.122], [0.719, 6.184, 19.724], [7.682, 4.405, 21.73], [6.417, 6.36, 19.768], [2.289, 10.188, 13.268], [3.903, 0.91, 23.12], [5.155, 0.908, 21.535], [7.684, 0.906, 21.734], [6.479, 1.165, 15.622], [5.156, 7.908, 21.533], [3.903, 7.911, 23.117], [3.905, 4.41, 23.122], [10.488, 1.01, 19.461], [6.424, 9.618, 19.83], [2.36, 0.463, 15.819], [1.32, 6.163, 22.014], [7.669, 9.426, 18.177], [8.607, 4.811, 18.739], [6.569, 6.157, 22.019], [7.683, 7.91, 21.732], [5.155, 4.409, 21.537], [10.406, 0.91, 21.534], [1.231, 9.729, 19.864], [10.452, 6.162, 23.487], [2.59, 5.544, 17.257], [5.681, 9.737, 15.416], [5.386, 2.508, 14.719], [2.433, 7.914, 21.726], [2.434, 0.913, 21.729], [3.888, 9.577, 19.525], [6.568, 2.656, 22.02], [7.464, 3.088, 18.263], [1.317, 9.663, 22.015], [6.626, 0.72, 17.745], [5.169, 0.765, 19.366], [10.447, 9.663, 23.49], [1.32, 2.662, 22.017], [2.758, 2.662, 23.546], [3.698, 1.209, 18.068], [3.784, 8.079, 13.46], [0.734, 6.131, 16.318], [7.803, 0.347, 14.511], [5.194, 9.658, 23.488], [9.156, 4.407, 23.118], [5.2, 2.658, 23.494], [5.202, 6.162, 23.493], [8.004, 9.659, 23.553], [2.434, 4.412, 21.73], [0.931, 3.235, 15.263], [10.504, 4.257, 19.408], [10.406, 4.408, 21.532], [2.53, 9.98, 18.009], [3.624, 8.606, 17.148], [4.894, 2.679, 12.483], [3.64, 6.209, 15.732], [1.37, 8.664, 15.204], [9.504, 4.407, 15.415], [9.202, 2.477, 19.058], [8.786, 8.959, 16.463], [7.126, 2.281, 12.513], [7.499, 8.584, 14.624], [6.039, 7.012, 15.068], [7.416, 6.239, 18.019], [1.174, 3.551, 13.036], [3.57, 6.387, 18.779], [9.03, 0.67, 12.866], [0.067, 5.368, 13.523], [1.039, 1.051, 17.817], [6.29, 7.874, 17.744], [5.39, 4.786, 15.282], [10.521, 0.281, 14.32], [10.388, 7.789, 16.084], [8.67, 7.572, 18.825], [3.015, 8.965, 11.015]]}, "run_times": ["melt and quench of 2 cells with the learned potential PET-MAD, 64 runs (166 atoms): 3,038 to 5,411 s each on 4 vCPUs (AMD EPYC).", "r²SCAN relaxation, 128 runs (166 atoms): 117 to 782 s each on 16 vCPUs (AMD EPYC, Intel Xeon).", "HSE06 single point, 4 runs (166 atoms): 373 to 841 s each on 16 vCPUs (AMD EPYC, Intel Xeon)."]}